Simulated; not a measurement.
{"formula": "ScPd4Zn5", "space_group": "P4/mmm", "property": "electric field gradients and quadrupole couplings", "method": {"name": "r²SCAN", "program": "our DFT code", "known_error": "In our tests on 74 crystals, none a known magnet or with a U, 83 quadrupole couplings lay typically 10% from the measured ones, but small ones can be far off, and in four salts with nearly degenerate d orbitals Fe's Mössbauer splittings were mostly 1.6 to 3 times too large."}, "notes": ["The gradients are for atoms at rest. Vzz is the tensor's principal value of largest size. A coupling is the size of eQVzz/h, for the isotope's tabulated quadrupole moment Q (Stone, IAEA, INDC(NDS)-0833, 2021). A site's number counts its element's sites in the structure's order.", "The gradients are those of the magnetic state, whose order, uneven filling of the orbitals or slight distortion can give a site a gradient or an asymmetry that the structure's symmetry forbids. Where it makes a site's atoms differ, the largest is given. An NQR line leaves out the hyperfine field of that order, which would split it."], "caution": "Some of these results are doubtful; see the notes after them.", "structure": {"cell": {"a": 3.12, "c": 15.161}, "sites": [["Sc", "1a", 0, 0, 0], ["Pd", "2g", 0, 0, 0.2129], ["Pd", "2g", 0, 0, 0.4045], ["Zn", "1d", 0.5, 0.5, 0.5], ["Zn", "2h", 0.5, 0.5, 0.1215], ["Zn", "2h", 0.5, 0.5, 0.3085]], "relaxed_in": "r²SCAN", "starting_structure": "a calculated one from the Alexandria database"}, "values": {"sites": {"Sc": {"Vzz_1e21_V_per_m2": -0.8, "asymmetry": 0.0, "Vzz_axis": "along c", "isotope": "45Sc", "quadrupole_coupling_size_MHz": 4.28, "highest_NQR_line_MHz": 0.917}, "Pd1": {"Vzz_1e21_V_per_m2": null}, "Pd2": {"Vzz_1e21_V_per_m2": -2.46, "asymmetry": 0.0, "isotope": "105Pd", "quadrupole_coupling_size_MHz": 39.3, "highest_NQR_line_MHz": 11.8}, "Zn1": {"Vzz_1e21_V_per_m2": null}, "Zn2": {"Vzz_1e21_V_per_m2": -0.94, "asymmetry": 0.0, "isotope": "67Zn", "quadrupole_coupling_size_MHz": 2.78, "highest_NQR_line_MHz": 0.835}, "Zn3": {"Vzz_1e21_V_per_m2": 0.46, "asymmetry": 0.0, "isotope": "67Zn", "quadrupole_coupling_size_MHz": 1.36, "highest_NQR_line_MHz": 0.409}}}, "ground_state": {"method": "r²SCAN", "program": "our DFT code", "energy_above_hull_meV_per_atom": 59, "magnetic_order": "antiferromagnetic", "kind_of_order_is_decided_in_this_method": false}, "notes_on_the_results": {"notes": ["In 10²¹ V/m², Vzz comes out as −0.13 (asymmetry 0.00) at Pd1 and +0.47 (asymmetry 0.00) at Zn1. That isn't given as a value, since it changes much with the k-points.", "At Sc, a coarser mesh of k-points changes the gradient by 13%.", "The gradient at Pd2 is what is left of large parts that cancel. In our repeats of gradients over 0.3 × 10²¹ V/m² that passed our other checks, our DFT code's and VASP's sizes differed by over a quarter at 3 of 36 sites of Pd and 12 of 55 of Pt.", "At Pd2, Zn2 and Zn3, a coarser mesh of k-points may change the gradient by up to a quarter, or by 0.04 × 10²¹ V/m² where it is small.", "The remaining notes are on the crystal's structure and ground state.", "The magnetic order is undecided, since the lowest states are too close to rank with confidence. Only some starts reach its moments, and DFT often gives such a metal moments that the real one lacks, so this one's may not be real."]}, "run_times": {"this_property": ["Our DFT code, r²SCAN single point with electric field gradients, 2 runs (20 atoms, spin-polarised): 68 s (288 k-points) and 2.5 min (800 k-points) on 16 vCPUs."]}}